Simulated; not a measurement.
{"formula": "GeO2", "space_group": "P4_2/mnm", "property": "Seebeck coefficient against doping and temperature", "of": {"carriers": "electrons"}, "method": {"name": "Boltzmann equation at a constant relaxation time, on r²SCAN's bands with spin–orbit coupling", "program": "The DFT code and BoltzTraP2 26.3.1"}, "notes": ["BoltzTraP2 interpolated the bands from 118 k-points that symmetry leaves distinct, and misses further points near the edges by about 1 meV.", "Each mass is that of one parabolic band with as many electrons and the same conductivity or Seebeck coefficient.", "The values without an axis are for grains of all orientations side by side.", "While one sign of carrier conducts, the coefficient depends on how the relaxation time changes with energy, and not on its length. The second set of values has scattering in proportion to the density of states, which in doped crystals missed measurements by more, nearly always falling short, and sometimes had the wrong sign.", "The highest power factor is sought among the dopings of 10¹⁷ to 10²¹ per cm³ that give the coefficient the carriers' own sign, and leave the Fermi level within 0.5 eV of the gap.", "Doping only moves the Fermi level in the static crystal's bands, which is crude at 10²¹ per cm³. Phonon drag and polarons are left out, and whether the crystal can be so doped or so heated isn't calculated.", "The remaining notes are on the crystal's structure and ground state.", "The gap in r²SCAN is typically 20 to 30% too narrow, by our tests."], "caution": "Some of these results are doubtful; see the notes after them.", "structure": {"cell": {"a": 4.411, "c": 2.87}, "sites": [["Ge", "2a", 0, 0, 0], ["O", "4f", 0.306, 0.306, 0]], "relaxed_in": "r²SCAN", "starting_structure": "a calculated one from the Materials Project"}, "values": {"net_doping_per_cm3": [1e+18, 1e+19, 1e+20, 1e+21], "seebeck_coefficient_microvolt_per_K": {"300 K": [-324, -144, -39, null], "600 K": [-414, -223, -76, null], "900 K": [-468, -274, -108, null]}, "seebeck_coefficient_with_scattering_by_density_of_states_microvolt_per_K": {"300 K": [-276, -107, -21, null], "600 K": [-364, -177, -45, null], "900 K": [-416, -224, -68, null]}, "seebeck_coefficient_by_axis_microvolt_per_K": {"a": {"300 K": [-324, -144, -39, null], "600 K": [-414, -223, -76, null], "900 K": [-468, -274, -108, null]}, "c": {"300 K": [-324, -144, -39, null], "600 K": [-414, -223, -76, null], "900 K": [-468, -274, -108, null]}}, "conductivity_over_relaxation_time_1e18_per_ohm_m_s": {"300 K": [0.1, 1.0, 9.2, null], "600 K": [0.1, 0.99, 9.1, null], "900 K": [0.097, 0.96, 8.9, null]}, "conductivity_over_relaxation_time_by_axis_1e18_per_ohm_m_s": {"a": {"300 K": [0.096, 0.94, 8.4, null], "600 K": [0.092, 0.91, 8.3, null], "900 K": [0.089, 0.88, 8.2, null]}, "c": {"300 K": [0.12, 1.2, 11, null], "600 K": [0.12, 1.1, 11, null], "900 K": [0.11, 1.1, 10, null]}}, "fermi_level_above_the_conduction_band_bottom_eV": {"300 K": [-0.03, 0.05, 0.27, null], "600 K": [-0.12, 0.02, 0.27, null], "900 K": [-0.23, -0.04, 0.25, null]}, "conductivity_mass_in_electron_masses": {"300 K": [0.27, 0.28, 0.31, null], "600 K": [0.28, 0.28, 0.31, null], "900 K": [0.29, 0.29, 0.32, null]}, "seebeck_mass_in_electron_masses": {"300 K": [0.27, 0.27, 0.28, null], "600 K": [0.27, 0.27, 0.28, null], "900 K": [0.27, 0.28, 0.28, null]}, "highest_power_factor_over_relaxation_time_1e10_W_per_m_K2_s": {"300 K": 2.1, "600 K": 5.9, "900 K": 11}, "doping_at_that_power_factor_per_cm3": {"300 K": 1e+19, "600 K": 3e+19, "900 K": 7e+19}, "seebeck_coefficient_at_that_power_factor_microvolt_per_K": {"300 K": -134, "600 K": -134, "900 K": -134}, "gap_of_these_bands_eV": 2.52}, "ground_state": {"method": "r²SCAN", "program": "dft", "energy_above_hull_meV_per_atom": 0, "magnetic_order": "none"}, "notes_on_the_results": {"notes": ["The bands have a gap of 2.52 eV, against a gap of 2.51 eV without spin–orbit coupling.", "Within 0.3 eV of their bottom, the conduction bands have minima at Γ (one valley).", "A null Seebeck coefficient at one doping is where the Fermi level would lie over 0.5 eV beyond the gap, which wasn't calculated.", "The remaining notes are on the crystal's structure and ground state.", "The crystal's relaxation began in space group Pnnm with 6 atoms in the primitive cell, and ended within 0.03 Å of the higher symmetry of space group P4_2/mnm."], "on_the_method": {"known_error": "In our only tests with gaps over 1 eV in r²SCAN, on three oxides and TiCoSb, whose gaps reach 2.2 eV, it fell short of all 14 measured coefficients, typically by a third."}}, "run_times": {"this_property": ["r²SCAN+SOC single point with band energies, 3 runs (6 atoms, 160 k-points): from 6 s (bands at 19 k-points) to 16 s (bands at 80 k-points) on 4 vCPUs, summing to 36 s.", "BoltzTraP2, band interpolation and Boltzmann transport (6 atoms, 4 bands, 118 irreducible k-points): 5 s on 4 vCPUs (AMD EPYC).", "BoltzTraP2, band interpolation and search for valleys (6 atoms, 4 bands, 118 irreducible k-points): 3 s on 4 vCPUs (AMD EPYC).", "Together these used 2.9 vCPU-minutes."]}}